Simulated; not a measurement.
{"formula": "K2AgNbS4", "space_group": "Fddd", "property": "Bader charges", "method": {"name": "r²SCAN+rVV10, with Bader's analysis of the density", "program": "our DFT code", "known_error": "In our tests on over 100 crystals, our DFT code's and VASP's mean charges of an element differed by 0.01 e in the median, and by about 0.3 e at most, in perchlorates, where our DFT code's match a calculation with all the electrons."}, "notes": ["A Bader charge is not an oxidation state: in a salt it's usually smaller, and in an alloy it also counts how the atoms share the space.", "Our own script averages the atoms' charges, and gives any maximum of the density on a bond between two like atoms of a non-metal or metalloid to those atoms.", "The remaining notes are on the crystal's structure and ground state.", "A crystal with this formula and space group has been made, but this one began from another, predicted structure, and needn't have the same arrangement of atoms.", "r²SCAN+rVV10 puts Cu's and Ag's filled d levels too high, so such a compound's gap is typically 0.6 to 1.1 eV too narrow, and can close."], "structure": {"origin_choice": 2, "cell": {"a": 5.804, "b": 13.043, "c": 23.17}, "sites": [["K", "16g", 0.125, 0.125, 0.3035], ["Ag", "8a", 0.125, 0.125, 0.125], ["Nb", "8b", 0.125, 0.125, 0.625], ["S", "32h", 0.0962, 0.2694, 0.8181]], "relaxed_in": "r²SCAN+rVV10", "starting_structure": "a calculated one from the Alexandria database"}, "values": {"mean_charges_e": {"K": 0.86, "Ag": 0.26, "Nb": 1.85, "S": -0.96}, "mean_basin_volumes_Å3": {"K": 23.4, "Ag": 21.6, "Nb": 14.0, "S": 34.1}}, "ground_state": {"method": "r²SCAN+rVV10", "program": "our DFT code", "energy_above_hull_meV_per_atom": 37, "magnetic_order": "none"}, "notes_on_the_results": {"notes": ["The remaining notes are on the crystal's structure and ground state.", "The crystal lies 37 meV per atom above another structure of this formula, one from the Materials Project in space group Fddd too but with its atoms arranged differently."]}, "run_times": {"this_property": ["Our DFT code, r²SCAN+rVV10 single point with Bader charges (16 atoms, 120 k-points): 16 s on 16 vCPUs (Intel Xeon)."]}}